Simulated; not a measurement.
{"film": "amorphous In–Zn oxide (In:Zn = 1:5)", "defect": "one added H", "method": "Plane-wave PAW DFT in VASP 6.6.1, with the potentials In_d, Ga_d_GW, Zn, O and H, at 450 eV, in a periodic amorphous cell of about 72 metal atoms, made self-consistent at the one k-point (¼, ¼, ¼). Each run begins with a rough one in PBEsol, which in a charged cell gives a BRMIX warning, as it starts from neutral atoms. Every run is a single point at a structure that r²SCAN relaxed in our DFT code, in a cell that a learned potential had quenched. A defect's structure is a minimum from a search about one site. It needn't be the lowest there, nor its charge the stable one. The cell has one defect for about 100 O, and a uniform background cancels any charge. Its O are matched to the perfect film's by the least movement, which also names any vacant site, and a distance from the defect is from the nearest of that site and its H. The O K edge is the absorption of X-rays by one O's 1s electron, in the dipole approximation, as the mean of three polarisations. The cell is made self-consistent, without spin, with a whole 1s electron or half of one taken from that O and from the cell, in the meta-GGA r²SCAN or LAK. With that density held, the empty levels are found at four special k-points. A line's energy is its level, plus the cost in total energy of the whole hole in the same functional, plus one constant for each method, which puts crystalline ZnO's highest peak at 537.6 eV, the median of seven published spectra, which span 1.1 eV. Lines are Gaussians, 1 eV wide at half height, and there are no vibrations or excitations of a second electron. Everything is for 528 to 548 eV. The edge is where the cross-section first reaches 0.25 Mb, the mean energy is weighted by it, and a peak is a maximum that stands out by 3% of the highest. An initial-state shift is the depth of r²SCAN's 1s level with no hole, less the mean in the perfect cell. For that, the levels of the half of the atoms that lie furthest from the defect are aligned with the perfect cell's. The O is the hydroxyl's, or at a vacancy the one within 4 Å whose level the vacancy changes most, up or down. It's compared with the O at the same site of the perfect film. A film's spectrum would be the mean over all its O. The initial-state shifts aren't corrected for the charged defect's periodic images or background. In, Ga and Zn count as bonded to O within 2.65, 2.35 and 2.5 Å, and to H within 2.45, 2.2 and 2.25, and H to O within 1.3.", "film's_making": "The film is modelled by 6 cubic, periodic and stoichiometric cells of 150 atoms, with no surface and no hydrogen of their own. A learned potential cooled each from a melt, at 30 K/ps from 1,900 to 700 K, at no pressure. Most compositions were cooled more slowly, but those like this one then tend to crystallise. 2 more of this film's cells were dropped for beginning to crystallise. r²SCAN relaxed the cells to zero pressure, though a cube keeps a shear stress of about 1 GPa, and aged them: it put a vacancy (neutral, and +2) or a proton at each O, or a hydride beside each metal atom, relaxed, undid that and relaxed again, and kept any form that was over 0.04 eV lower with no O–O or metal–metal bond. A wider search can still find lower ones. A sputtered or ALD film isn't made so, and its structure may differ.", "known_errors": "At three sites in r²SCAN with a whole hole, a 3×3×3 mesh in place of the four k-points changed the cross-section by 1% on average, and moved the edge and peaks by at most 0.1 eV, though a faint peak can come or go. No larger cell was tried, and no second code has repeated a spectrum.", "lab_check": "Six measured peaks of crystalline β-Ga₂O₃, In₂O₃ and Mg(OH)₂ were compared with our nearest ones. On the scale that we had fixed beforehand, from the highest peaks of ZnO and MgO, r²SCAN's with a whole hole were 1.0 eV off on average, or 30% of the peaks' spacing, which misses our bar of 15%. That matched different peaks of MgO, so after seeing the spectra we set the scale here on ZnO alone. On it the miss is 0.5 eV (15%) with a whole hole in either functional, which is no fresh test. Half a hole does as well on the oxides, but gives no separate first peak in the hydroxide. The heights weren't checked, and we found no measured spectrum of a film like these or of a defect.", "series": "O K edges: added H atoms in amorphous In–Zn oxide (In:Zn = 1:5)", "cell": {"name": "cell 1, site 131", "atoms_with_no_defect": "In12 Zn60 O78", "side_Å": 12.31, "film's_density_g/cm³": 5.92}, "charge": "+1", "hydrogen_is": "a hydroxyl", "atoms_within_4_Å_of_the_defect_or_described_below,_by_their_numbers_in_this_cell,_xyz_in_Å": "H 150: 0.00 0.00 0.00; O 130: -0.76 -0.57 0.19; Zn 15: -0.30 -2.12 -1.08; Zn 37: -0.45 -0.98 2.22; O 131: 2.06 1.36 -0.10; Zn 49: -2.42 0.65 0.36; Zn 32: 0.76 2.38 0.88; Zn 58: 2.11 0.08 -1.61; O 128: 0.73 -1.11 -2.37; O 146: 1.49 -1.17 2.18; O 93: -1.42 2.36 1.09; O 76: 3.03 -1.14 -0.42; Zn 53: 2.21 -2.55 0.94; O 144: 0.75 -3.48 -0.10; Zn 35: 0.27 0.35 -3.61; O 136: -1.00 0.39 3.48; O 125: -3.15 1.63 -1.14; Zn 65: 1.90 0.44 3.18; O 80: 1.24 2.23 2.76; O 135: -3.35 -0.28 1.84; Zn 51: -0.80 2.26 2.99; O 104: -1.28 -2.74 2.42; O 94: -3.55 -1.35 -0.99; In 9: 3.85 0.23 0.89", "about_this_form": ["A wider search in r²SCAN has since found a lower form at this site and charge.", "The film doesn't go back once this defect is undone, so its changes include a lasting rearrangement."], "O": "atom 130", "is": "a hydroxyl's O", "neighbours_(and_how_many_O_each_metal_has)": "Zn at 2.06 Å (4 O), Zn at 2.07 Å (4 O), Zn at 2.09 Å (4 O); H at 0.970 Å", "from_the_defect_Å": 0.97, "in_the_perfect_film": "Zn at 1.98 Å (4 O), Zn at 1.99 Å (4 O), Zn at 2.00 Å (4 O), Zn at 2.06 Å (4 O)", "moved_from_there_Å": 0.19, "initial-state_shift_in_r²SCAN_eV": 1.33, "of_which_the_change_from_the_perfect_film_eV": 1.22, "absorption_in_the_perfect_film": {"cross-section_in_Mb_at_every_0.5_eV_from_528_eV": {"r²SCAN, whole hole": "0.00 0.00 0.00 0.00 0.00 0.01 0.04 0.12 0.23 0.34 0.53 0.82 1.09 1.27 1.24 1.09 1.00 0.88 0.74 0.65 0.55 0.48 0.51 0.54 0.51 0.53 0.54 0.49 0.43 0.38 0.31 0.27 0.29 0.32 0.36 0.40 0.40 0.40 0.38 0.34 0.33", "r²SCAN, half a hole": "0.00 0.00 0.00 0.00 0.01 0.05 0.11 0.18 0.24 0.32 0.50 0.75 0.97 1.14 1.21 1.22 1.26 1.21 1.06 0.87 0.70 0.67 0.69 0.66 0.66 0.68 0.66 0.63 0.56 0.44 0.36 0.35 0.37 0.41 0.45 0.46 0.46 0.44 0.40 0.38 0.38", "LAK, whole hole": "0.00 0.00 0.00 0.00 0.00 0.02 0.06 0.15 0.26 0.37 0.58 0.86 1.10 1.25 1.18 1.05 0.96 0.83 0.69 0.62 0.52 0.46 0.50 0.53 0.50 0.51 0.52 0.46 0.41 0.36 0.29 0.26 0.27 0.31 0.34 0.38 0.40 0.40 0.37 0.33 0.32"}, "peaks_in_eV_(and_Mb)": {"r²SCAN, whole hole": "534.7 (1.29), 540.8 (0.55), 546.3 (0.40)", "r²SCAN, half a hole": "536.1 (1.26), 545.9 (0.46)", "LAK, whole hole": "534.6 (1.25), 539.4 (0.53), 546.3 (0.40)"}, "edge_eV": {"r²SCAN, whole hole": 532.09, "r²SCAN, half a hole": 532.11, "LAK, whole hole": 531.96}, "mean_energy_eV": {"r²SCAN, whole hole": 538.41, "r²SCAN, half a hole": 538.63, "LAK, whole hole": 538.32}}, "absorption_with_the_defect": {"cross-section_in_Mb_at_every_0.5_eV_from_528_eV": {"r²SCAN, whole hole": "0.00 0.00 0.00 0.00 0.00 0.00 0.00 0.00 0.01 0.06 0.18 0.39 0.59 0.67 0.85 1.14 1.35 1.37 1.16 1.02 1.01 0.94 0.84 0.73 0.63 0.56 0.55 0.52 0.46 0.50 0.54 0.47 0.43 0.40 0.35 0.34 0.34 0.34 0.37 0.39 0.40", "r²SCAN, half a hole": "0.00 0.00 0.00 0.00 0.00 0.00 0.00 0.00 0.01 0.04 0.10 0.20 0.31 0.43 0.62 0.82 1.06 1.19 1.17 1.18 1.24 1.29 1.19 0.99 0.85 0.81 0.76 0.67 0.63 0.67 0.66 0.63 0.57 0.48 0.43 0.43 0.42 0.43 0.44 0.45 0.46", "LAK, whole hole": "0.00 0.00 0.00 0.00 0.00 0.00 0.00 0.00 0.01 0.08 0.23 0.44 0.61 0.66 0.84 1.13 1.33 1.37 1.16 1.00 0.96 0.89 0.80 0.72 0.63 0.55 0.52 0.51 0.46 0.47 0.52 0.47 0.40 0.38 0.34 0.32 0.33 0.33 0.35 0.38 0.40"}, "peaks_in_eV_(and_Mb)": {"r²SCAN, whole hole": "536.3 (1.40), 542.9 (0.54)", "r²SCAN, half a hole": "538.5 (1.29), 542.7 (0.67)", "LAK, whole hole": "536.3 (1.38), 543.0 (0.52)"}, "edge_eV": {"r²SCAN, whole hole": 533.19, "r²SCAN, half a hole": 533.71, "LAK, whole hole": 533.04}, "mean_energy_eV": {"r²SCAN, whole hole": 539.18, "r²SCAN, half a hole": 539.89, "LAK, whole hole": 539.1}}, "change_from_the_perfect_film_eV": {"edge": {"r²SCAN, whole hole": 1.1, "r²SCAN, half a hole": 1.6, "LAK, whole hole": 1.08}, "mean energy": {"r²SCAN, whole hole": 0.77, "r²SCAN, half a hole": 1.26, "LAK, whole hole": 0.78}}, "run_times": ["r²SCAN ground state, with core levels and field gradients, in VASP, 2 runs (150 to 151 atoms): 357 to 479 s each on 16 vCPUs (AMD EPYC, Intel Xeon).", "r²SCAN single point with a core hole, and its absorption at that density, in VASP, 2 runs (150 to 151 atoms): 833 to 1,463 s each on 16 vCPUs (AMD EPYC, Intel Xeon).", "r²SCAN single point with half a core hole, and its absorption at that density, in VASP, 2 runs (150 to 151 atoms): 1,238 to 1,424 s each on 16 vCPUs (AMD EPYC).", "LAK single point with a core hole, and its absorption at that density, in VASP, 2 runs (150 to 151 atoms): 1,312 to 1,601 s each on 16 vCPUs (AMD EPYC).", "LAK ground state, with core levels and field gradients, in VASP, 2 runs (150 to 151 atoms): 378 to 387 s each on 16 vCPUs (AMD EPYC, Intel Xeon)."]}